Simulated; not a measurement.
{"formula": "Sn4SbTe5", "space_group": "I4/m", "property": "optical response and colour of a metal", "method": {"name": "r²SCAN+rVV10", "program": "dft", "known_error": "In our tests on 21 metals, its reflectance near 633 nm missed the measured one by 4 percentage points in the median, but by 19 to 28 in copper, TiN and AuAl₂, and in an earlier test by 38 in VN."}, "notes": ["The spectrum is that of independent particles, without local fields or spin–orbit coupling. The free electrons' damping isn't calculated, but taken as 0.1 eV. The transitions between bands are smeared by 0.1 eV, and their lifetimes, which would smooth peaks and dips, are left out.", "A reflectance is a flat surface's at normal incidence, and the colour is that of its mirror reflection in daylight. They and ε are means over polarisations. The film is free-standing and has that mean ε, and the sunlight is AM1.5G. The sphere is far smaller than the wavelength, and a value for a range is a mean over photon energy. The dip is the lowest clear local minimum from 390 to 750 nm, and its place is only rough.", "The lowest plasmon is taken as the first energy at which ε₁ rises through zero with an ε₂ under 2, or under 5 if that zero is sharp. The strongest peak of energy loss can lie far higher."], "values": {"unscreened_plasma_energy_of_free_electrons_eV": 3.94, "polarisation_of_plasmon_and_onset": "none, as they are those of the mean ε", "lowest_plasmon_eV": 5.47, "interband_onset_eV": null, "reflectance_percent": {"450 nm": 74, "550 nm": 75, "633 nm": 78, "650 nm": 78}, "permittivity_at_633_nm": {"ε1": -29, "ε2": 34}, "dip_in_reflectance": {"wavelength_nm": 480, "reflectance_percent": 72}, "interband_ε2": {"0.5 eV": 33, "0.75 eV": 65, "1 eV": 48, "1.25 eV": 56, "1.5 eV": 81, "2 eV": 30, "3 eV": 11, "5 eV": 1.8}, "plasmonic_quality_−ε1/ε2_at_633_nm": 0.87, "colour_CIELAB": {"L*": 90, "a*": 2, "b*": 2, "C*": 3}, "sunlight_absorbed_by_an_opaque_piece_percent": 27, "daylight_through_a_10_nm_film_percent": 14, "width_of_hyperbolic_range_eV": 0.0, "absorption_of_a_small_sphere_in_water_um2_per_um3": {"400 to 700 nm": 8.8, "700 to 1350 nm": 2.0}, "mean_interband_ε2_from_800_to_2500_nm": 58}, "structure": {"cell": {"a": 9.959, "c": 6.342}, "sites": [["Sn", "8h", 0.1998, 0.4007, 0], ["Sb", "2a", 0, 0, 0], ["Te", "2b", 0, 0, 0.5], ["Te", "8h", 0.0989, 0.7024, 0]], "relaxed_in": "r²SCAN+rVV10", "starting_structure": "a calculated one from the Alexandria database"}, "ground_state": {"method": "r²SCAN+rVV10", "program": "dft", "energy_above_hull_meV_per_atom": 53, "magnetic_order": "none"}, "notes_on_the_results": {"notes": ["The free electrons' plasma energy is 3.94 eV (4.0 across c and 3.9 along c). The mean ε₁ first rises through zero at 0.49 eV, but with an ε₂ of 44 that is too damped to count as a plasmon. The lowest zero that is sharp, or has little loss, is the plasmon at 5.47 eV. By axis, the lowest plasmons are: 5.46 eV (a zero at 0.52 eV is too damped) across c and 5.51 eV (a zero at 0.46 eV is too damped) along c.", "Up to 8 eV, the mean ε₂ of the transitions between bands has local peaks of 65 at 0.8 eV, 82 at 1.5 eV and 6.0 at 6.9 eV. It is already over 1 at 0.3 eV, the lowest energy that is looked at, so no onset is given. A clear window, in which it stays under 1 just above the plasmon, is looked for only where the plasmon lies under 5 eV.", "At 633 nm, depending on the polarisation, it reflects 79% across c and 77% along c, a contrast of 2 points.", "Between 0.5 and 5 eV, a small sphere of it in water absorbs with its most prominent peak at 4.83 eV, where its cross-section for each volume is 260 μm² per μm³ and ε is −3.3 + 1.9i. The sphere's plasmon needs ε₁ near −3.5 and a small ε₂.", "From 6.34 eV to 6.55 eV, ε₁ is negative for one polarisation and positive for another, and that is the widest of several such stretches. But to count as hyperbolic it has to be larger in size than ε₂ in both, and no such range is 0.05 eV wide. Within that stretch it comes nearest at 6.39 eV, where ε is −0.22 + 5.4i across c and 0.21 + 4.8i along c."]}, "run_times": {"this_property": ["r²SCAN+rVV10 single point with independent-particle optics (10 atoms, 180 k-points, 90-point k-mesh for the optics, 163 bands, k·p interpolation between the k-points): 2.4 min on 4 vCPUs (AMD EPYC)."]}}